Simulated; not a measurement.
{"formula": "AsS2", "space_group": "P2_1", "property": "core-level binding energy in X-ray photoemission", "of": {"line": "S 2p3/2"}, "method": {"name": "HSE06 without the valence electrons' spin–orbit coupling, with a core electron taken out of one atom in a supercell of 48 atoms, and the valence electrons relaxed (ΔSCF)", "program": "our DFT code", "known_error": "In our tests without moments, this calculation in HSE06 missed 25 measured lines of B to Ti by 0.45 eV on average, mostly on the low side."}, "notes": ["The hole leaves the supercell charged. Our DFT code adds 0.26 eV for its periodic images, with the electrons' permittivity of 6.7 to 8.1 that it gives in r²SCAN.", "Counted from the valence band's top, an energy tells as much of that top as of the atom's charge, and a spectrum that is counted from the Fermi level would lie higher.", "The sites of S are numbered as the structure lists them, and a value without a site is the mean over its atoms.", "The energies are the calculation's own, with no measured line to set their scale. In the supercell, our DFT code's search for a lower state of the electrons was off. Satellites, vibrations and surfaces are left out.", "The remaining notes are on the crystal's structure and ground state.", "The gap in r²SCAN+rVV10 is typically 20 to 30% too narrow, by our tests."], "caution": "The crystal's structure or ground state is in some doubt; see the notes after the results.", "values": {"binding_energy_from_the_valence_band_top_eV": 161.16, "binding_energy_from_the_valence_band_top_by_site_eV": {"S1": 160.9, "S2": 160.83, "S3": 161.51, "S4": 161.38, "S5": 160.87, "S6": 160.87, "S7": 161.39, "S8": 161.5}, "counted_from": "the valence band's top"}, "structure": {"cell": {"a": 7.154, "b": 10.007, "c": 7.923, "beta": 106.17}, "sites": [["As", "2a", 0.0354, 0, 0.3759], ["As", "2a", 0.1107, 0.5092, 0.1562], ["As", "2a", 0.2676, 0.2839, 0.9375], ["As", "2a", 0.4055, 0.2906, 0.4684], ["S", "2a", 0.051, 0.2848, 0.6595], ["S", "2a", 0.0532, 0.2877, 0.1117], ["S", "2a", 0.237, 0.9742, 0.6591], ["S", "2a", 0.2692, 0.0007, 0.2194], ["S", "2a", 0.3186, 0.5055, 0.9783], ["S", "2a", 0.3191, 0.5065, 0.4359], ["S", "2a", 0.3616, 0.7884, 0.6858], ["S", "2a", 0.3956, 0.8155, 0.2457]], "relaxed_in": "r²SCAN+rVV10", "starting_structure": "a calculated one from the Materials Project"}, "ground_state": {"method": "r²SCAN+rVV10", "program": "our DFT code", "energy_above_hull_meV_per_atom": 19, "magnetic_order": "none"}, "notes_on_the_results": {"notes": ["The same calculation in plain r²SCAN gives a mean of 163.50 eV. Part of that difference is the core's own, and alike in all of the element's crystals.", "The remaining notes are on the crystal's structure and ground state.", "Only estimates put some other structures of this formula higher, so one may still be lower. They rest partly on a stored DFT result in ABINIT's r²SCAN, shifted by a fit to the scale of our DFT code's r²SCAN+rVV10, and partly on a structure that a learned potential relaxed, and DFT didn't."]}, "run_times": {"this_property": ["Our DFT code, HSE06 single point (24 atoms, 16 k-points): 2.4 min on 16 vCPUs (AMD EPYC).", "Our DFT code, r²SCAN DFPT permittivity and Born charges with their ground state (24 atoms, 40 k-points, 192-point k-mesh for the field's response in a reduced basis): 9.3 min on 16 vCPUs (AMD EPYC).", "pydefect, image-charge correction: 2 s on 4 vCPUs (Intel Xeon).", "Our DFT code, HSE06 ΔSCF core-level binding energy from a ground state and a spin-polarised core-hole run, 8 runs (48 atoms, 8 k-points): 23 to 39 min each on 32 vCPUs, summing to 3.8 h.", "Our DFT code, r²SCAN+rVV10 single point (24 atoms, 16 k-points): 19 s on 4 vCPUs (AMD EPYC).", "Our DFT code, r²SCAN single point (24 atoms, 16 k-points): 11 s on 4 vCPUs (AMD EPYC).", "Our DFT code, r²SCAN ΔSCF core-level binding energy from a ground state and a spin-polarised core-hole run, 8 runs (48 atoms, 8 k-points): 40 to 58 s each on 16 vCPUs (AMD EPYC), summing to 6.1 min.", "Together these used 126 vCPU-hours."]}}